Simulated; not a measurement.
{"series": "Core levels after adsorption of the hydrides of Si, P, S and Cl on bare β-Si₃N₄(10-10)", "what_changes": "the element", "about": "These values are gathered from the members' own records, and the series may have further members that aren't given here. A pair of members is compared in the methods that have both. The methods disagree on it if two put it in opposite orders, each by more than any stated margin, and it's otherwise too close to tell if one is within that margin. Signs are counted likewise. A percentage is null where the mean size is within the margin. Agreement between methods doesn't show that they're right.", "quantities": [{"quantity": "shift of the named atom's line from the free molecule's, in eV", "methods_and_checks": ["Plane-wave PAW DFT in VASP 6.6.1, as the difference of total energies with and without a core hole, corrected on a surface for the hole's periodic images. Each functional takes the same structure, which r²SCAN+rVV10 in our DFT code relaxed, mostly from a learned potential's proposal. Each element's binding energies are tied to one measured line, so the functionals' agreement on their size shows little, and it's their changes between members that test them. The runs have a frozen core, and on our test molecules r²SCAN's 2p shifts of Al, Si, P and S were on average 6 to 7% larger than all-electron PySCF's, by up to 0.6 eV, and some metals' were off by as large a share or more. A small shift whose initial- and final-state parts nearly cancel can be off by a larger one. A member with unlike atoms of an element gives the sort that its note names. Unless the quantity names an element, that atom can be of another element from one member to the next, as the one that binds comes first. Outside metals each face has its own zero, its vacuum level, so a change of binding energy between faces includes that of their potentials, and spectra wouldn't show it as it stands. Members can differ in their site and coverage, and their own records have the known errors."], "members": [{"member": "PH3", "note": "2p3/2 of P in PH3, bonded to 3 H, and to Si of the surface; counted from free PH3's P bonded to 3 H; its sort is unchecked against measurements", "r²SCAN": 1.93, "HSE06": 2.01, "PBEsol": 1.75}, {"member": "H2S", "note": "2p3/2 of S in H2S, bonded to 2 H, and to Si of the surface; counted from free H2S's S bonded to 2 H; its own record has a doubt; its sort is unchecked against measurements. Its energy was slow to settle, probably as electrons drifted into a level that the hole pulls down, so every functional's value may include some or all of that transfer. Its values, but for PBEsol's, are from a second start, which stops sooner, with less transfer of electrons, and where a transfer is real the first may be the better.", "HSE06": 1.88, "PBEsol": 1.67}, {"member": "HCl", "note": "2p3/2 of Cl in HCl, bonded to H, and to Si of the surface; counted from free HCl's Cl bonded to H; its own record has a doubt; its sort is unchecked against measurements. Its energy was slow to settle, probably as electrons drifted into a level that the hole pulls down, so every functional's value may include some or all of that transfer.", "HSE06": 0.86, "PBEsol": 0.59}]}, {"quantity": "shift from the substrate's own line, of a surface atom that the species has changed, in eV", "methods_and_checks": ["Plane-wave PAW DFT in VASP 6.6.1, as the difference of total energies with and without a core hole, corrected on a surface for the hole's periodic images. Each functional takes the same structure, which r²SCAN+rVV10 in our DFT code relaxed, mostly from a learned potential's proposal. Each element's binding energies are tied to one measured line, so the functionals' agreement on their size shows little, and it's their changes between members that test them. The runs have a frozen core, and on our test molecules r²SCAN's 2p shifts of Al, Si, P and S were on average 6 to 7% larger than all-electron PySCF's, by up to 0.6 eV, and some metals' were off by as large a share or more. A small shift whose initial- and final-state parts nearly cancel can be off by a larger one. A member with unlike atoms of an element gives the sort that its note names. Unless the quantity names an element, that atom can be of another element from one member to the next, as the one that binds comes first. Outside metals each face has its own zero, its vacuum level, so a change of binding energy between faces includes that of their potentials, and spectra wouldn't show it as it stands. Members can differ in their site and coverage, and their own records have the known errors."], "members": [{"member": "PH3", "note": "2p3/2 of surface Si bonded to 3 N, and to P of the species; its sort is unchecked against measurements", "r²SCAN": 0.66, "HSE06": 0.71, "PBEsol": 0.67}, {"member": "H2S", "note": "2p3/2 of surface Si bonded to 3 N, and to S of the species; its sort is unchecked against measurements", "r²SCAN": 0.81, "HSE06": 0.87, "PBEsol": 0.8}, {"member": "HCl", "note": "2p3/2 of surface Si bonded to 3 N, and to Cl of the species; its sort is unchecked against measurements", "r²SCAN": 0.97, "HSE06": 1.07, "PBEsol": 0.94}], "agreement": {"margin": 0.1, "all methods": {"on_each_member's_sign": {"agree": 3, "disagree": 0}, "on_each_pair's_order": {"agree": 3, "disagree": 0}}, "HSE06 against r²SCAN": {"on_each_member's_sign": {"agree": 3, "disagree": 0}, "on_each_pair's_order": {"agree": 3, "disagree": 0}, "mean_difference": 0.07, "mean_absolute_difference_as_percent_of_the_mean_size": 8.6, "mean_absolute_difference_in_changes_between_members_as_percent_of_their_mean_size": 16.1}, "PBEsol against r²SCAN": {"on_each_member's_sign": {"agree": 3, "disagree": 0}, "on_each_pair's_order": {"agree": 3, "disagree": 0}, "mean_difference": -0.01, "mean_absolute_difference_as_percent_of_the_mean_size": 2.0, "mean_absolute_difference_in_changes_between_members_as_percent_of_their_mean_size": 12.9}}}]}